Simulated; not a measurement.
{"formula": "WMoB2", "space_group": "Pmc2_1", "property": "electric field gradients and quadrupole couplings", "method": {"name": "r²SCAN", "program": "dft", "known_error": "In our tests on 74 crystals, 83 quadrupole couplings of various elements lay typically 10% from the measured ones, and within 25% four times in five, though small ones can be far off."}, "notes": ["The gradients are for atoms at rest. Vzz is the tensor's principal value of largest size. A coupling is the size of eQVzz/h, for the isotope's tabulated quadrupole moment Q (Stone, IAEA, INDC(NDS)-0833, 2021). A site's number counts its element's sites in the structure's order.", "Spin–orbit coupling is left out, which can move the gradients at and beside W. In our tests it moved some heavy elements' by next to nothing, and Bi's in Bi₂Se₃ by over half.", "We haven't compared a gradient at W with measurement, so the known error doesn't cover it."], "caution": "Some of these results are doubtful; see the notes after them.", "values": {"sites": {"W": {"Vzz_1e21_V_per_m2": -2.07, "asymmetry": 0.16}, "Mo": {"Vzz_1e21_V_per_m2": -1.62, "asymmetry": 0.23, "isotope": "95Mo", "quadrupole_coupling_size_MHz": 0.862, "highest_NQR_line_MHz": 0.256}, "B1": {"Vzz_1e21_V_per_m2": -0.3, "asymmetry": 0.18, "Vzz_axis": "at 71° to its shortest bond (to B)", "isotope": "11B", "quadrupole_coupling_size_MHz": 0.294, "highest_NQR_line_MHz": 0.148}, "B2": {"Vzz_1e21_V_per_m2": -0.28, "asymmetry": 0.6, "Vzz_axis": "at 72° to its shortest bond (to B)", "isotope": "11B", "quadrupole_coupling_size_MHz": 0.274, "highest_NQR_line_MHz": 0.145}}}, "structure": {"cell": {"a": 3.071, "b": 4.514, "c": 5.976}, "sites": [["W", "2a", 0, 0.1359, 0], ["Mo", "2b", 0.5, 0.3614, 0.3578], ["B", "2a", 0, 0.3514, 0.6462], ["B", "2b", 0.5, 0.1493, 0.7129]], "relaxed_in": "r²SCAN", "starting_structure": "a calculated one from the Alexandria database"}, "ground_state": {"method": "r²SCAN", "program": "dft", "energy_above_hull_meV_per_atom": 37, "magnetic_order": "none"}, "notes_on_the_results": {"notes": ["By Löwdin's projections, B1's p orbital along the axis of Vzz holds 0.92 electrons, and the two across it 0.86 each on average; B2's p orbital along the axis of Vzz holds 0.93 electrons, and the two across it 0.87 each on average. These counts move charge from anions to cations, so they compare only between sites with like neighbours, and to about 0.03 electron. In our tests an imbalance of under 0.2 electron followed the gradient poorly.", "At W and Mo, a coarser mesh of k-points may change the gradient by up to a quarter, or by 0.04 × 10²¹ V/m² where it is small.", "The remaining notes are on the crystal's structure and ground state.", "The crystal lies 37 meV per atom above another structure of this formula, one from OQMD in space group I4_1md."]}, "run_times": {"this_property": ["r²SCAN single point with electric field gradients, 2 runs (8 atoms): 20 s (4,680 k-points) and 21 s (2,288 k-points) on 16 vCPUs (Intel Xeon).", "r²SCAN single point (8 atoms, 1,056 k-points): 22 s on 4 vCPUs (Intel Xeon).", "Together these used 12 vCPU-minutes."]}}